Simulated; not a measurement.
{"formula": "In2MoO4(TeO3)2", "space_group": "P2_1/c", "property": "doping limits", "method": {"name": "r²SCAN+rVV10 supercells of the charged native defects, at one k-point, corrected for their size, and set against HSE06's band edges", "program": "VASP 6.6.1, with our DFT code for the band edges and the permittivity, and pydefect 0.10.1 for the correction", "known_error": "Where two crystals' limits differed by 0.75 eV or more, the one with the lower value had reached the higher measured carrier density in 26 of 26 p-type pairs, mostly against three oxides, and 36 of 47 n-type ones, and in wide gaps the limits can be too hopeful by 0.7 eV or more."}, "notes": ["A limit is the Fermi level at which the first of these native defects costs nothing, and says nothing of whether a dopant dissolves or is shallow.", "The remaining notes are on the crystal's structure and ground state.", "In a wide-gap oxide of Ti, V, Nb, Ta, Mo or W, the gap in r²SCAN+rVV10 is typically 0 to 15% below the measured edge of absorption, by our tests."], "structure": {"cell": {"a": 11.97, "b": 5.342, "c": 16.881, "beta": 131.83}, "sites": [["In", "4e", 0.0312, 0.2079, 0.1863], ["In", "4e", 0.1811, 0.7408, 0.1252], ["Mo", "4e", 0.3304, 0.7303, 0.3924], ["Te", "4e", 0.1879, 0.1945, 0.4657], ["Te", "4e", 0.3923, 0.2346, 0.7649], ["O", "4e", 0.0163, 0.1044, 0.9153], ["O", "4e", 0.0824, 0.0486, 0.3256], ["O", "4e", 0.1023, 0.5926, 0.9791], ["O", "4e", 0.189, 0.5306, 0.3732], ["O", "4e", 0.2067, 0.0759, 0.7186], ["O", "4e", 0.2549, 0.5686, 0.779], ["O", "4e", 0.2757, 0.0848, 0.134], ["O", "4e", 0.393, 0.5825, 0.9989], ["O", "4e", 0.3973, 0.5571, 0.2021], ["O", "4e", 0.48, 0.5783, 0.418]], "relaxed_in": "r²SCAN+rVV10", "starting_structure": "a measured one from the Crystallography Open Database"}, "values": {"host_band_gap_eV": 3.92, "p_type_limit_above_valence_band_eV": 1.54, "n_type_limit_below_conduction_band_eV": 0.77, "growth_for_these_limits": "the best for each doping"}, "ground_state": {"method": "r²SCAN+rVV10", "program": "our DFT code", "energy_above_hull_meV_per_atom": 0, "magnetic_order": "none"}, "notes_on_the_results": {"notes": ["The limits are from vacancies of In, Mo, Te and O; the vacancies of whole MoTeO₇ and TeO₃ ions; interstitial In, Mo, Te and O; the antisites O on Te, O on Mo, O on In, Te on O, Te on In, Mo on O, Mo on Te, Mo on In, In on O, Te on Mo, In on Te and In on Mo. Of the sites of O, only three were calculated. Net charges are in brackets, with any spin. With its electrons paired, each is taken at its usual charges, or, if it has none, at growing charges of both signs, up to one that is too great for it, and beyond 4 only as far as its ions' full charges lead. Unpaired electrons are tried where one of those states has a level for them. A listed state needn't be the defect's stable one anywhere in the gap, and at a high charge may include carriers that the host traps beside it. No molecular ion was calculated as an interstitial. The supercell has 120 atoms, and its images lie 10.7 Å apart. There, at one mean-value k-point, away from Γ, VASP relaxed 236 defect structures with PBEsol, and then, with r²SCAN+rVV10, each defect's best at each charge that it held. A relaxation stops, often at its first step in the second functional, once it is predicted to gain under 4 meV more in the first or 8 meV in the second, and that gain is counted. One that runs out of steps may have up to 50 meV left. The size correction (after Kumagai and Oba) uses a static permittivity of 11.9 to 19.5 by axis.", "Aligned by the mean electrostatic potential, HSE06's valence-band top lies 0.54 eV below r²SCAN+rVV10's, and its conduction-band bottom 0.32 eV above r²SCAN+rVV10's, whose gap is 3.06 eV with the supercell's settings. These values leave out spin–orbit coupling, which hardly changes the ground state's gap. HSE06 can make a gap this wide too narrow, and both limits too hopeful. In our tests the limits were up to 0.7 eV too hopeful in main-group oxides and nitrides, and the gaps fell shortest in salts, while those of titanates and a tantalate were about right. The chemical potentials are bounded by the crystal's competing phases, calculated in our DFT code with r²SCAN+rVV10 at 0 K, and by O₂ at 1000 K and 1 bar, with free energies from CODATA and the NIST-JANAF tables. Any lower form of its own formula is ignored.", "p-type limit: 1.54 eV, counted from the valence-band top into the gap. With the Fermi level there, Mo on In (3+) costs nothing. This is in the growth that favours p-type doping most, with chemical potentials, counted from the elements at 0 K, of −2.94 eV for In, −4.19 eV for Mo, −0.60 eV for Te and −1.39 eV for O, in equilibrium with solid In₂(TeO₃)₃ from the Materials Project, solid In₂TeO₆ from the Materials Project and solid MoTe₂O₇ from the Materials Project.", "In that growth, with the Fermi level at the valence-band top, the formation energies, in the order in which the donors would pin it, are −4.63 eV for Mo on In (3+), −2.88 eV for Mo on In (2+, spin 1/2), −4.13 eV for Te on In (3+), −2.56 eV for the O vacancy (2+), −1.27 eV for Te on In (+), −2.38 eV for Mo on Te (2+), −2.29 eV for Te on In (2+, spin 1/2), −5.02 eV for interstitial Te (6+), −5.02 eV for Te on O (6+), −4.12 eV for In on O (5+), −4.71 eV for interstitial Mo (6+), −3.09 eV for interstitial Te (4+), −3.77 eV for interstitial Te (5+, spin 1/2), −5.75 eV for Mo on O (8+), −3.48 eV for interstitial Mo (5+, spin 1/2), −4.79 eV for Mo on O (7+, spin 1/2), −3.23 eV for Te on O (5+, spin 1/2), −3.74 eV for Mo on O (6+), −1.86 eV for interstitial In (3+), −1.67 eV for interstitial Te (3+, spin 1/2), −1.85 eV for In on O (4+, spin 1/2), −1.80 eV for Te on O (4+), −1.52 eV for the MoTeO₇ vacancy (4+), −1.78 eV for Mo on O (5+, spin 1/2), −0.33 eV for Te on O (3+, spin 1/2), −0.11 eV for Mo on Te (+, spin 1/2), −0.27 eV for In on O (3+), −0.15 eV for the TeO₃ vacancy (2+), −0.22 eV for Mo on O (4+), 0.00 eV for the O vacancy (+, spin 1/2), 0.76 eV for the MoTeO₇ vacancy (3+, spin 1/2), 0.54 eV for interstitial In (2+, spin 1/2), 1.68 eV for O on In (4+, spin 1/2), 0.92 eV for Te on O (2+), 1.54 eV for Mo on O (3+, spin 1/2), 2.60 eV for O on Te (4+), 2.54 eV for O on In (3+), 3.93 eV for O on Mo (4+), 2.16 eV for In on O (2+, spin 1/2), 5.38 eV for O on Mo (3+, spin 1/2), 3.94 eV for Mo on O (2+, spin 1), 4.07 eV for O on In (2+, spin 1/2), 4.72 eV for O on Te (2+), 2.89 eV for interstitial In (+), 6.19 eV for O on Mo (2+), 3.37 eV for Te on O (+, spin 1/2), 4.74 eV for In on O (+), 5.35 eV for O on In (+), 5.76 eV for O on Te (+, spin 1/2), 6.06 eV for Mo on O (+, spin 1/2) and 7.61 eV for O on Mo (+, spin 1/2). For a lower form of interstitial Te (6+), O on Te (3+) and a lower form of O on Mo (4+) there is only a rough estimate from PBEsol, by which each would pin the Fermi level later. Mo on In (3+) has 6 O at 1.75 to 2.25 Å, where In had 6 O at 2.11 to 2.34 Å.", "n-type limit: 0.77 eV, counted from the conduction-band bottom into the gap. With the Fermi level there, the In vacancy (3−) and In on Mo (3−) cost nothing. This is in the growth that favours n-type doping most, with chemical potentials, counted from the elements at 0 K, of −2.31 eV for In, −3.16 eV for Mo, 0.00 eV for Te and −1.74 eV for O, in equilibrium with elemental Te and solid Mo₄O₁₁ from OQMD. The limit depends on how stable solid Mo₄O₁₁ really is, for which only a predicted structure was used.", "In that growth, with the Fermi level at the conduction-band bottom, the formation energies, in the order in which the acceptors would pin it, are −2.30 eV for the In vacancy (3−), −2.30 eV for In on Mo (3−), −2.69 eV for In on Mo (4−, spin 1/2), −2.21 eV for the Te vacancy (4−), −2.33 eV for O on In (5−), −1.40 eV for Te on Mo (3−, spin 1/2), −0.90 eV for Te on Mo (2−), −1.99 eV for In on Mo (5−), −2.28 eV for the Mo vacancy (6−), −2.02 eV for O on Te (6−), −0.32 eV for In on Te (−), −0.59 eV for In on Te (2−, spin 1/2), −0.88 eV for the Mo vacancy (5−, spin 1/2), −0.47 eV for O on In (4−, spin 1/2), −0.20 eV for In on Mo (2−, spin 1/2), −0.20 eV for interstitial O (2−), −0.40 eV for O on Te (5−, spin 1/2), −0.19 eV for the Te vacancy (3−, spin 1/2), 0.12 eV for In on Te (3−), 0.27 eV for O on Mo (7−, spin 1/2), 0.74 eV for O on Mo (6−), 0.61 eV for O on Te (4−), 0.34 eV for the In vacancy (2−, spin 1/2), 1.06 eV for O on Mo (5−, spin 1/2), 1.03 eV for O on In (3−), 1.49 eV for O on Mo (4−, spin 1), 1.95 eV for O on Te (3−, spin 1/2), 1.00 eV for Te on Mo (−, spin 1/2), 3.72 eV for O on Mo (3−, spin 1/2), 2.51 eV for Te on O (2−), 2.80 eV for O on In (2−, spin 1/2), 1.80 eV for interstitial O (−, spin 1/2), 7.69 eV for Mo on O (4−), 3.95 eV for O on Te (2−), 5.94 eV for In on O (3−), 5.57 eV for O on Mo (2−), 3.03 eV for Te on O (−, spin 1/2), 6.30 eV for In on O (2−, spin 1/2), 6.49 eV for Mo on O (2−), 5.26 eV for O on In (−), 6.19 eV for O on Te (−, spin 1/2), 6.20 eV for In on O (−) and 6.82 eV for Mo on O (−, spin 1/2). Where a defect costs more at a greater charge, by these energies it never takes that charge with the Fermi level in the gap. For a lower form of O on Mo (6−) and O on Mo (8−) there is only a rough estimate from PBEsol, by which each would pin the Fermi level later. Around the In vacancy (3−), its 6 nearest O (at first 2.11 to 2.34 Å away) move by 0.1 to 0.3 Å outwards.", "Te on O (4−), Te on O (3−), Mo on O (3−) and In on Mo (6−) are left out, since each doesn't hold that charge here, and gives electrons to the conduction band or to distant atoms. Whether a defect holds a charge was tested only in PBEsol or r²SCAN, so a state that is left out might be held with the Fermi level between r²SCAN's band edge and HSE06's. A hole or an electron in a wide orbital that is made of a band's own states is taken to move with that band's edge from r²SCAN to HSE06. The formation energies above include that change, which is 0.65 eV for Mo on O (4−), 0.65 eV for In on Te (3−) and 0.65 eV for In on Mo (5−)."]}, "run_times": {"this_property": ["Our DFT code, r²SCAN single point, 2 runs (60 atoms): 42 s (60 k-points) and 2.1 min (12 k-points) on 16 vCPUs (Intel Xeon).", "Our DFT code, r²SCAN single point with band energies, 4 runs (60 atoms): from 67 s (12 k-points, bands at 37 k-points) to 91 s (12 k-points, bands at 20 k-points) on 16 vCPUs (Intel Xeon), summing to 5.1 min.", "Our DFT code, HSE06 single point with band energies (60 atoms, 8 k-points, bands at 1 k-point): 3.9 min on 32 vCPUs (Intel Xeon).", "Our DFT code, r²SCAN DFPT Γ-point phonons, permittivity and Born charges with their ground state (60 atoms, 12 k-points, 144-point k-mesh for the field's response in a reduced basis): 2.1 h on 32 vCPUs (Intel Xeon).", "pydefect, finite-size charge corrections, 332 runs: 2 to 5 s each on 4 vCPUs, summing to 15 min.", "Its runs, timed or not, include those on the perfect crystal, and any on an element, but not those behind its hull of competing phases."]}}